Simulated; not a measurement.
{"formula": "La2Bi2O7", "space_group": "Fd-3m", "property": "Raman spectrum", "method": {"name": "harmonic modes at Γ, from force constants by perturbation theory in r²SCAN", "program": "The DFT code, with our own scripts for the modes and their symmetries", "known_error": "In our tests on 8 metals, half of 23 measured Raman lines were met within 2.1%, but three were 13 to 15% off; none of those crystals had an imaginary mode at Γ."}, "notes": ["Only a few kinds of bond are examined in naming a mode's motion, so it may also stretch others.", "The lines' areas aren't calculated.", "A negative frequency is an imaginary one.", "The k-points can move a metal's low modes far: in our tests a denser mesh raised one by half in one metal, and made a large imaginary one real in another.", "The vibrations are calculated without spin–orbit coupling, which can shift them with such heavy atoms."], "caution": "Some of these results are doubtful; see the notes after them.", "structure": {"origin_choice": 2, "cell": {"a": 11.169}, "sites": [["La", "16c", 0, 0, 0], ["Bi", "16d", 0.5, 0.5, 0.5], ["O", "8a", 0.125, 0.125, 0.125], ["O", "48f", 0.409, 0.125, 0.125]], "relaxed_in": "r²SCAN", "starting_structure": "a calculated one from the Materials Project"}, "values": {"lines_allowed_by_symmetry": 6, "strongest_line_cm-1": null, "strongest_line_percent_of_area": null, "strongest_line_efficiency_1e-9_per_cm_per_sr": null, "total_efficiency_1e-9_per_cm_per_sr": null, "lines": [{"frequency_cm-1": -404, "symmetry": "T2g", "kinetic_energy_and_motion": "O 100%; stretches Bi–O"}, {"frequency_cm-1": 214, "symmetry": "Eg", "kinetic_energy_and_motion": "O 100%"}, {"frequency_cm-1": 304, "symmetry": "T2g", "kinetic_energy_and_motion": "O 100%"}, {"frequency_cm-1": 353, "symmetry": "T2g", "kinetic_energy_and_motion": "O 100%; stretches Bi–O"}, {"frequency_cm-1": 404, "symmetry": "A1g", "kinetic_energy_and_motion": "O 100%"}, {"frequency_cm-1": 448, "symmetry": "T2g", "kinetic_energy_and_motion": "O 100%"}], "optical_modes_by_where_symmetry_allows_them": {"Raman": "A1g + Eg + 4T2g", "infrared": "7T1u", "neither Raman nor infrared": "3A2u + 3Eu + 2T1g + 4T2u"}}, "ground_state": {"method": "r²SCAN", "program": "dft", "energy_above_hull_meV_per_atom": 59, "magnetic_order": "none"}, "notes_on_the_results": {"notes": ["In r²SCAN the crystal has no gap, so any laser would be in resonance.", "An imaginary frequency means that in r²SCAN the crystal would distort along that vibration. Moving the atoms along the vibration at 404i cm⁻¹ would lower the space group to R-3m or Imma, or further, depending on how its components are combined.", "Its harmonic spectrum, by frozen waves, has a mode of 402i cm⁻¹ at L, so the crystal may distort at 0 K, and all of this is for the undistorted structure.", "The remaining notes are on the crystal's structure and ground state.", "Learned potentials relaxed some other structures of this formula and put them higher, and DFT didn't calculate them, so one may still be lower.", "By the formula's charges, its Bi has a partly filled s shell, so in the real crystal those ions may split into two valences and open a gap. In our tests BaBiO₃, SrBiO₃ and BiO₂ were metals with one Bi site, but had gaps in lower forms with two."]}, "run_times": {"this_property": ["r²SCAN DFPT Γ-point phonons with their ground state (22 atoms, 7×7×7 k-mesh): 56 min on 16 vCPUs (Intel Xeon)."]}}